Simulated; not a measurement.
{"formula": "C12H14Br2N2Zn", "space_group": "C2/c", "property": "refractive index and optical absorption", "method": {"name": "r²SCAN+rVV10 by independent particles, moved to HSE06's gap, without excitons, local fields, phonons or spin–orbit coupling", "program": "dft", "known_error": "In our tests on three crystals of molecules or rare-gas atoms the refractive index was 6 to 9% too high, partly because their relaxed cells are denser than the measured ones."}, "notes": ["Local fields, which are strong in a molecule or a molecular ion, would lower the index most along its bonds, and can halve the birefringence.", "The onsets rest on HSE06's gap, which is too narrow in such crystals, and leave out excitons, which lower a real edge and so take back much of that error, or reverse it. In our two tests, that gap lay 0.3 and 0.4 eV above the measured edge of absorption.", "Coordinates of k are in the reciprocal axes of the conventional cell.", "The remaining notes are on the crystal's structure and ground state.", "In a crystal of molecules, the gap in r²SCAN+rVV10 was typically 35 to 45% narrower than by G₀W₀ in our tests."], "structure": {"cell": {"a": 24.946, "b": 4.842, "c": 12.014, "beta": 111.37}, "sites": [["N", "8f", 0.0602, 0.1953, 0.2132], ["H", "8f", 0.0442, 0.244, 0.1242], ["H", "8f", 0.0654, 0.376, 0.2599], ["H", "8f", 0.0843, 0.1998, 0.5856], ["H", "8f", 0.1535, 0.2705, 0.4088], ["H", "8f", 0.1748, 0.4676, 0.6425], ["H", "8f", 0.2446, 0.0051, 0.4654], ["H", "8f", 0.2554, 0.3652, 0.832], ["Zn", "4e", 0, 0.9654, 0.25], ["C", "8f", 0.114, 0.0508, 0.244], ["C", "8f", 0.1196, 0.1561, 0.6687], ["C", "8f", 0.1587, 0.109, 0.351], ["C", "8f", 0.1706, 0.305, 0.7009], ["C", "8f", 0.2096, 0.0406, 0.8821], ["C", "8f", 0.2157, 0.2481, 0.8076], ["Br", "8f", 0.0488, 0.3208, 0.919]], "relaxed_in": "r²SCAN+rVV10", "starting_structure": "a measured one from the Crystallography Open Database"}, "values": {"refractive_index_at_long_wavelengths": 1.77, "electronic_permittivity": 3.15, "refractive_index_at_589_nm": 1.81, "refractive_index_at_589_nm_by_polarisation": {"at 27° from c": 1.75, "along b": 1.77, "at 48° from a": 1.92}, "birefringence_at_long_wavelengths": 0.154, "birefringence_at_589_nm": 0.171, "abbe_number": 26, "onset_of_direct_absorption_at_1_per_μm_eV": 5.11, "onset_above_band_gap_eV": 0.17, "onset_of_direct_absorption_at_10_per_μm_eV": 5.15, "direct_absorption_at_589_nm_per_μm": 0, "efficiency_of_an_ideal_solar_cell_0.5_μm_thick_by_direct_absorption_percent": 0.0}, "ground_state": {"method": "r²SCAN+rVV10", "program": "dft", "energy_above_hull_meV_per_atom": 133, "magnetic_order": "none"}, "notes_on_the_results": {"notes": ["Every transition is moved up by 0.79 eV, which makes the least direct gap 5.11 eV, as in HSE06. The band gap in HSE06 is 4.93 eV, and without phonons nothing is absorbed between the two.", "The transition across r²SCAN+rVV10's least direct gap, at a point near k = (0.11, 0.44, −0.28), is weak: its Kane energy 2|p|²/m is 0.58 eV, as a mean over polarisations. The first transition at that point whose mean Kane energy is 1 eV or more lies 0.26 eV higher. But absorption is strong just above that gap, so the transition across the least direct gap doesn't describe the edge.", "The polarisations' onsets lie close together: their spread, from where one reaches 1 per μm to where all do, is 0.03 eV.", "Up to 12 eV, the mean ε₂, smoothed by 0.1 eV, has peaks of 5.2 at 6.0 eV and 2.5 at 8.7 eV.", "The remaining notes are on the crystal's structure and ground state.", "Its volume ends 7% smaller than in the measured structure from which it began. The calculation leaves out thermal and zero-point expansion."]}, "run_times": {"this_property": ["HSE06 single point with band energies (62 atoms, 10 k-points, bands at 7 k-points): 38 s on 32 vCPUs (Intel Xeon).", "r²SCAN+rVV10 single point with independent-particle optics (62 atoms, 24 k-points, 12-point k-mesh for the optics, 256 bands, k·p interpolation between the k-points): 83 s on 16 vCPUs (Intel Xeon).", "r²SCAN+rVV10 single point with independent-particle optics (62 atoms, 24 k-points, 1 k-point for the optics, 97 empty bands): 41 s on 16 vCPUs (Intel Xeon).", "Together these used 53 vCPU-minutes."]}}